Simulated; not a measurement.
{"formula": "Cu4Zn2Ge", "space_group": "Cmmm", "property": "optical response and colour of a metal", "method": {"name": "r²SCAN", "program": "dft", "known_error": "In our tests on 21 metals, its reflectance near 633 nm missed the measured one by 4 percentage points in the median, but by 19 to 28 in copper, TiN and AuAl₂, and in an earlier test by 38 in VN."}, "notes": ["The spectrum is that of independent particles, without local fields or spin–orbit coupling. The free electrons' damping isn't calculated, but taken as 0.1 eV. The transitions between bands are smeared by 0.1 eV, and their lifetimes, which would smooth peaks and dips, are left out.", "A reflectance is a flat surface's at normal incidence, and the colour is that of its mirror reflection in daylight. They and ε are means over polarisations. The film is free-standing and has that mean ε, and the sunlight is AM1.5G. The sphere is far smaller than the wavelength, and a value for a range is a mean over photon energy.", "r²SCAN puts the filled d bands of Cu too high, so any transitions from them begin too low, in a true metal by some tenths of an eV.", "The lowest plasmon is taken as the first energy at which ε₁ rises through zero with an ε₂ under 2, or under 5 if that zero is sharp. The strongest peak of energy loss can lie far higher. Over 8 eV ε₁ often grazes zero, so the plasmon can be many eV wide, and another zero could have counted. Its energy hasn't been tested against measurement."], "structure": {"cell": {"a": 8.273, "b": 8.463, "c": 2.677}, "sites": [["Cu", "4e", 0.25, 0.25, 0], ["Cu", "4h", 0.2571, 0, 0.5], ["Zn", "4j", 0, 0.3201, 0.5], ["Ge", "2a", 0, 0, 0]], "relaxed_in": "r²SCAN", "starting_structure": "a calculated one from the Alexandria database"}, "values": {"unscreened_plasma_energy_of_free_electrons_eV": 7.21, "least_unscreened_plasma_energy_over_polarisations_eV": 6.93, "polarisation_of_plasmon_and_onset": "none, as they are those of the mean ε", "lowest_plasmon_eV": 13.98, "interband_onset_eV": null, "reflectance_percent": {"450 nm": 63, "550 nm": 70, "633 nm": 76, "650 nm": 77}, "permittivity_at_633_nm": {"ε1": -18, "ε2": 16}, "interband_ε2": {"0.5 eV": 85, "0.75 eV": 54, "1 eV": 47, "1.25 eV": 32, "1.5 eV": 21, "2 eV": 15, "3 eV": 9.4, "5 eV": 6.0}, "plasmonic_quality_−ε1/ε2_at_633_nm": 1.1, "colour_CIELAB": {"L*": 87, "a*": 2, "b*": 6, "C*": 7}, "sunlight_absorbed_by_an_opaque_piece_percent": 24, "daylight_through_a_10_nm_film_percent": 26, "width_of_hyperbolic_range_eV": 0.0, "absorption_of_a_small_sphere_in_water_um2_per_um3": {"400 to 700 nm": 18, "700 to 1350 nm": 2.4}, "mean_interband_ε2_from_800_to_2500_nm": 45}, "ground_state": {"method": "r²SCAN", "program": "dft", "energy_above_hull_meV_per_atom": 132, "magnetic_order": "none"}, "notes_on_the_results": {"notes": ["The free electrons' plasma energy is 7.21 eV (7.3 along a, 6.9 along b and 7.4 along c). With the transitions between bands, the lowest plasmon lies at 13.98 eV, where the mean ε₁ rises through zero and ε₂, with the free electrons' part, is 0.84.", "The mean ε₂ of the transitions between bands is already over 1 at 0.3 eV, the lowest energy that is looked at, so no onset is given. A clear window, in which it stays under 1 just above the plasmon, is looked for only where the plasmon lies under 5 eV.", "At 633 nm, depending on the polarisation, it reflects 77% along a, 74% along b and 78% along c, a contrast of 4 points.", "The absorption of a small sphere of it in water has no strong, clear peak between 0.5 and 5 eV, but rises to 85 μm² per μm³ by 5 eV. The sphere's plasmon needs ε₁ near −3.5 and a small ε₂."]}, "run_times": {"this_property": ["r²SCAN single point with independent-particle optics (7 atoms, 640 k-points, 160-point k-mesh for the optics, 88 bands, k·p interpolation between the k-points): 92 s on 4 vCPUs (Intel Xeon)."]}}